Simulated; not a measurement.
{"formula": "NiInCr4Se8", "space_group": "F-43m", "property": "magnetic ground state among collinear orders", "method": {"name": "r²SCAN", "program": "dft", "known_error": "On insulators without a U in our tests, it told rightly whether a magnet has a net moment or is an antiferromagnet in 124 of 135, missed measured ordered moments by 0.4 μB on average, and gave an order to 9 of 22 that really have none. Its competing phases and elements may have used one too. Put on one zero, their energies agreed within 0.13 meV per atom in nine of ten, but about one magnetic run in fifty ended in another state."}, "notes": ["The moments are spins alone, and a site's is that within a sphere whose radius is about 0.4 of its atom's shortest bond.", "A label such as Se1 counts that element's sites, in the structure's order.", "r²SCAN's large moments can open a gap in a chalcogenide or pnictide of Fe, Co or Ni that is really a metal, as FeSe is, though a real gap may also be over twice as wide."], "caution": "Some of these results are doubtful; see the notes after them.", "structure": {"cell": {"a": 10.596}, "sites": [["Ni", "4a", 0, 0, 0], ["In", "4c", 0.25, 0.25, 0.25], ["Cr", "16e", 0.6304, 0.6304, 0.6304], ["Se", "16e", 0.3895, 0.3895, 0.3895], ["Se", "16e", 0.8693, 0.8693, 0.8693]], "relaxed_in": "r²SCAN", "starting_structure": "a calculated one, made by putting other elements into a structure from the Materials Project or the Crystallography Open Database and relaxing it with the learned potential PET-OMat"}, "values": {"magnetic_order": "antiferromagnetic", "kind_of_order_is_decided_in_this_method": true, "net_moment_μB_per_formula_unit": 0.0, "site_moments_μB": {"Ni": [0.99, -0.99], "Cr": [2.92, -2.92], "Se1": [0.09, -0.09], "Se2": [0.06, -0.06]}, "list_of_orders_from_another_structure_or_filling": [{"order": "the ground state's order (spins opposed in 2/3 of the Cr–Cr pairs at 3.62 Å, none at 3.88 Å and 2/3 of the Cr–Ni pairs at 4.38 Å)", "energy_meV_per_magnetic_atom": -52}, {"order": "Cr opposed to Ni (spins opposed in none of the Cr–Cr pairs at 3.62 Å, none at 3.88 Å and all of the Cr–Ni pairs at 4.38 Å)", "energy_meV_per_magnetic_atom": -30}, {"order": "spins opposed in none of the Cr–Cr pairs at 3.62 Å, 2/3 at 3.88 Å and half of the Cr–Ni pairs at 4.38 Å", "energy_meV_per_magnetic_atom": -28}, {"order": "parallel spins (0.7 μB on Ni)", "energy_meV_per_magnetic_atom": 0}]}, "ground_state": {"method": "r²SCAN", "program": "dft", "energy_above_hull_meV_per_atom": 0}, "notes_on_the_results": {"notes": ["By their coarse meshes of k-points, the list's energies can be several meV off.", "The runs in the list of orders had another structure, spin state or filling of the orbitals than the ground state, so their energies don't measure the coupling of its spins.", "Spins are opposed in 2/3 of the Cr–Cr pairs at 3.59 Å and in none at 3.91 Å. The spins form alternating (100) layers, 1.4 to 2.5 Å apart.", "This is the lowest state found from ten collinear starts. The list's distances and energies, per Ni or Cr atom, are from rougher runs with fewer k-points, on the structure to which parallel spins first relaxed. With the two compared states relaxed and with the full k-points, this state lies 32 meV per Ni or Cr atom below parallel spins. The list leaves out further states, from −16.5 up. In the list, the states at −30 and 0 are metals.", "Parallel spins gain 30 meV per Ni or Cr atom by a distortion that changes the crystal's symmetry, to which an opposed order led, and the comparison allows for that.", "In its magnetic order, a distortion strains the crystal by up to 1.8% and shifts atoms by up to 0.07 Å, which is averaged out in the structure that is given. Before that averaging, Cr has 6 Se (2 at 2.52, 2 at 2.55 and 2 at 2.58 Å)."]}}